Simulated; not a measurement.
{"formula": "Mg2NiI6", "space_group": "P-31m", "property": "one free layer's structure and bands, and the energy to peel it off the crystal", "method": {"name": "r²SCAN+U+rVV10 (U = 2.4 eV on Ni), with HSE06 for the gap that is marked so", "program": "dft", "known_error": "Layers with moments or a Hubbard U are all but untested against measurement, and in our tests of r²SCAN+rVV10 on others its exfoliation energies lay within the wide scatter of measurements for three crystals and 35% under the one measurement for a fourth, the gaps of 11 monolayers were on average a fifth narrower than tunnelling spectra give on a substrate (which itself narrows them), and the ionisation energies of three dichalcogenides were within 0.15 eV of the usual values on a substrate, so that with the narrow gaps their affinities came out 0.4 to 0.6 eV too large, while wide-gap BN's ionisation energy was 1.5 eV too small. Those tests were all without HSE06."}, "notes": ["The layer's gap and levels depend on the Hubbard U, and on the program: in our tests on three such layers, two programs' gaps differed by 0.03 to 0.5 eV.", "The layer's other figures leave out spin–orbit coupling.", "The free layer keeps the order of spins that it has within the crystal, though the crystal as a whole is antiferromagnetic, and no other was tried.", "The shortest contact between the crystal's layers is I–I.", "The layer was relaxed with about 14 Å of vacuum between its images, keeping its symmetry, and wasn't tested for distortions or unstable vibrations. Its cell is converged to about 0.3% by its stress, with any steps made between relaxations in fixed cells.", "The space group and the ground state are the bulk crystal's, as are the sizes of the errors in the later notes, though their warnings about the method hold for the layer too.", "The remaining notes are on the crystal's structure and ground state.", "In our tests on five chlorides and bromides, the gap in r²SCAN with a U was up to 1.5 eV too narrow.", "With spin–orbit coupling a gap in r²SCAN+U+rVV10 is usually too narrow, so it needn't be nearer the real one than the gap without.", "r²SCAN+U+rVV10 can choose the wrong magnetic order, or give one to a crystal that really has none."], "caution": "Some of these results are doubtful; see the notes after them.", "structure": {"free_layer": {"layer_group_in_its_standard_setting": "p-31m", "cell": {"a": 7.081, "b": 7.081, "gamma": 120.0}, "columns": ["element", "x", "y", "height_Å", "moment_within_its_sphere_μB"], "atoms": [["Mg", 0.3333, 0.6667, 0.0, 0.0], ["Mg", 0.6667, 0.3333, 0.0, 0.0], ["Ni", 0.0, 0.0, 0.0, 1.55], ["I", 0.0, 0.6797, -1.63, 0.05], ["I", 0.3203, 0.3203, -1.63, 0.05], ["I", 0.6797, 0.0, -1.63, 0.05], ["I", 0.0, 0.3203, 1.63, 0.05], ["I", 0.3203, 0.0, 1.63, 0.05], ["I", 0.6797, 0.6797, 1.63, 0.05]], "relaxed_in": "r²SCAN+U+rVV10 (U = 2.4 eV on Ni)"}, "bulk_crystal": {"cell": {"a": 7.081, "c": 6.83}, "sites": [["Mg", "2c", "1/3", "2/3", 0], ["Ni", "1a", 0, 0, 0], ["I", "6k", 0.321, 0, 0.2384]], "relaxed_in": "r²SCAN+U+rVV10 (U = 2.4 eV on Ni)", "starting_structure": "a calculated one from the Alexandria database"}}, "values": {"exfoliation_energy_meV_per_Å2": 12.5, "exfoliation_energy_meV_per_atom": 60, "layer_band_gap_eV": 2.16, "layer_gap_is_direct": false, "layer_least_direct_gap_within_one_spin_eV": 2.28, "layer_valence_top_at": "a point 0.4 of the way from Γ to K", "layer_conduction_bottom_at": "M", "layer_band_gap_hse06_eV": 2.93, "layer_band_gap_with_spin_orbit_eV": 1.86, "layer_ionisation_energy_eV": 6.53, "layer_electron_affinity_eV": 4.37, "layer_magnetic_order": "ferromagnetic", "layer_net_moment_μB_per_formula_unit": 2.0, "layer_thickness_between_outermost_nuclei_Å": 3.26, "layer_strain_when_freed_percent": 0.0, "layer_spacing_in_the_crystal_Å": 6.83, "shortest_contact_between_layers_Å": 4.24}, "ground_state": {"method": "r²SCAN+U+rVV10", "program": "dft", "energy_above_hull_meV_per_atom": 12, "magnetic_order": "antiferromagnetic"}, "notes_on_the_results": {"notes": ["The edges of the layer's gap belong to opposite spins.", "Where the edges lie is less sure than the gap, since other valleys may come close.", "In HSE06, by the DFT code, at the same positions and without spin–orbit coupling, the layer's gap is 2.93 eV. The crystal's gap in HSE06 is 2.87 eV.", "In the DFT code's r²SCAN+U+rVV10, the layer's gap is 1.86 eV with spin–orbit coupling and 2.16 eV without. The run with the coupling was started with the spins along the layer's normal.", "The remaining notes are on the crystal's structure and ground state.", "The ground state's band edges weren't searched for again with spin–orbit coupling, so its gap with that may be too wide."]}, "run_times": {"this_property": ["r²SCAN+U+rVV10 single point, 5 runs (18 atoms, 32 k-points, spin-polarised): 11 to 52 s each on 16 vCPUs (Intel Xeon), summing to 2.5 min.", "r²SCAN+U+rVV10 single point, 2 runs (9 atoms, 16 k-points, spin-polarised, cell with vacuum): 21 to 23 s each on 4 vCPUs (Intel Xeon).", "r²SCAN+U+rVV10 relaxation in a fixed cell, 2 runs (9 atoms, 16 k-points, spin-polarised, cell with vacuum): 10 s (4 steps) and 12 s (3 steps) on 16 vCPUs (Intel Xeon).", "r²SCAN+U+rVV10 single point with band energies, 7 runs (9 atoms, spin-polarised, cell with vacuum): from 18 s (16 k-points, bands at 29 k-points) to 49 s (16 k-points, bands at 64 k-points) on 16 vCPUs (Intel Xeon), summing to 3.4 min.", "HSE06 single point with band energies (9 atoms, 12 k-points, bands at 6 k-points, spin-polarised, cell with vacuum): 1.9 min on 16 vCPUs (Intel Xeon).", "HSE06 single point with band energies (18 atoms, 18 k-points, bands at 4 k-points, spin-polarised): 69 s on 32 vCPUs (Intel Xeon).", "r²SCAN+U+rVV10+SOC single point with band energies, 2 runs (9 atoms, 12 k-points, cell with vacuum): 38 s (with a search for the band edges over many further k-points) and 68 s (bands at 13 k-points) on 16 vCPUs (Intel Xeon).", "Together these used 3.3 vCPU-hours."]}}